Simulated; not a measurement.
{"formula": "Tl3ScNp2Te6", "space_group": "C2/m", "property": "magnetic ground state among collinear orders", "method": {"name": "r²SCAN+rVV10", "program": "dft", "known_error": "On compounds of Ce, Yb and the actinides in our tests, it told rightly whether a magnet has a net moment or is an antiferromagnet in 29 of 41, and gave moments to 30 of 43 that have no magnetic order."}, "notes": ["The moments are spins alone, and a site's is that within a sphere whose radius is about 0.4 of its atom's shortest bond.", "A label such as Te1 counts that element's sites, in the structure's order.", "The values with spin–orbit coupling rest on a further run, with no atom moved and the spins started along c. All the others leave it out. A small change in an actinide's spin doesn't show that the coupling matters little.", "A partly filled 5f shell has several states in r²SCAN, and a calculation can end in one that is up to 0.1 eV per atom above the lowest, with another gap and another ranking of the magnetic orders.", "The moments on neptunium are the spins alone, without the orbital moment, which opposes the spin and is usually as large or larger. The real moments on neptunium, and their order, may be quite different, or they may vanish.", "With moments on an open 5f shell, the gap in r²SCAN+rVV10 was typically one to two thirds of HSE06's in our tests, both without spin–orbit coupling, which may narrow them.", "With spin–orbit coupling a gap in r²SCAN+rVV10 is usually too narrow, so it needn't be nearer the real one than the gap without."], "caution": "Some of these results are doubtful; see the notes after them.", "values": {"magnetic_order": "antiferromagnetic", "kind_of_order_is_decided_in_this_method": true, "net_moment_μB_per_formula_unit": 0.0, "site_moments_μB": {"Np": [3.83, -3.83], "Te1": [0.03, -0.03], "Te2": [0.03, -0.03, 0.0]}, "with_spin_orbit": {"sizes_of_spin_moments_μB": {"Np": 3.68}}, "without_it_on_the_same_k_points": {"sizes_of_spin_moments_μB": {"Np": 3.83}}, "list_of_orders": [{"order": "parallel spins", "energy_meV_per_magnetic_atom": 0}, {"order": "the ground state's order (spins opposed in none of the Np–Np pairs at 4.40 Å, half at 4.46 Å and all at 8.42 Å)", "energy_meV_per_magnetic_atom": 2.3}, {"order": "spins opposed in none of the Np–Np pairs at 4.40 Å, half at 4.46 Å and none at 8.42 Å", "energy_meV_per_magnetic_atom": 2.4}, {"order": "spins opposed in all of the Np–Np pairs at 4.40 Å, none at 4.46 Å and all at 8.42 Å", "energy_meV_per_magnetic_atom": 3.2}]}, "structure": {"cell": {"a": 7.683, "b": 13.27, "c": 8.448, "beta": 107.6}, "sites": [["Tl", "2a", 0, 0, 0], ["Tl", "4g", 0, 0.3268, 0], ["Sc", "2d", 0, 0.5, 0.5], ["Np", "4h", 0, 0.1656, 0.5], ["Te", "4i", 0.2575, 0, 0.7196], ["Te", "8j", 0.2288, 0.3419, 0.7132]], "relaxed_in": "r²SCAN+rVV10", "starting_structure": "a calculated one from the Alexandria database"}, "ground_state": {"method": "r²SCAN+rVV10", "program": "dft", "energy_above_hull_meV_per_atom": 8}, "notes_on_the_results": {"notes": ["By their coarse meshes of k-points, the list's energies can be several meV off.", "Spins are parallel out to 4.39 Å, and opposed in half of the Np–Np pairs at 4.45 Å. The spins form (1 1 −1) layers 1.9 to 3.9 Å apart, two up and two down.", "This is the lowest state found from 13 collinear starts. The list's distances and energies, per Np, are from rougher runs with fewer k-points, on the structure relaxed from parallel spins. With the two compared states relaxed and with the full k-points, this state lies 9.0 meV per Np below parallel spins. The list leaves out further states, from +3.3 up.", "In its magnetic order, a distortion strains the crystal by up to 0.2%, which is averaged out in the structure that is given.", "The ground state's band edges weren't searched for again with spin–orbit coupling, so its gap with that may be too wide."]}}